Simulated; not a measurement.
{"formula": "YCo2RuC", "space_group": "P4/mmm", "property": "magnetic moments under pressure", "method": {"name": "r²SCAN, from cells of slightly less and more volume with the shape and atoms relaxed, at 0 K", "program": "dft", "known_error": "In our tests of r²SCAN on three strongly magnetic metals, the net moment's fall with pressure was within 12% of the measured one in two of them, but three times too small in YFe₂, and in 29 crystals whose d ln m/d ln V was 1 or more, another meta-GGA found no magnetic order in half, and typically differed by a factor of two in the rest."}, "notes": ["The remaining notes are on the crystal's structure and ground state.", "r²SCAN puts the magnetic metals Cr, Fe and Co too low in energy beside many of their compounds, so one that has been made can seem unstable, most of all where that element is among its competing phases.", "r²SCAN can give a metal moments that are too large, or that the real one lacks, and can choose the wrong order."], "values": {"log_moment_slope_with_log_volume": 3.18, "hydrostatic_bulk_modulus_GPa": 172}, "structure": {"cell": {"a": 3.961, "c": 4.095}, "sites": [["Y", "1a", 0, 0, 0], ["Co", "2e", 0, 0.5, 0.5], ["Ru", "1c", 0.5, 0.5, 0], ["C", "1d", 0.5, 0.5, 0.5]], "relaxed_in": "r²SCAN", "starting_structure": "a calculated one from the Alexandria database"}, "ground_state": {"method": "r²SCAN", "program": "dft", "energy_above_hull_meV_per_atom": 146, "magnetic_order": "antiferromagnetic"}, "notes_on_the_results": {"notes": ["With 2% less and more volume (steps of 0.02 in ln V), and the shape and atoms relaxed, in the same magnetic order, the pressure changes by +3.62 and −3.24 GPa, which is a bulk modulus of 172 GPa. Each 1% of volume changes a by 0.36% and c by 0.29%.", "The integral of the spin density's size, which is 0.58 μB per atom, changes by −6.12% when squeezed and by +6.59% when stretched, so d ln m/d ln V is 3.18."]}, "run_times": {"this_property": ["r²SCAN relaxation in a fixed cell, 5 runs (10 atoms, 648 k-points, spin-polarised, 1 step): 20 to 39 s each on 16 vCPUs (Intel Xeon), summing to 2.2 min."]}}